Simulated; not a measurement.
{"step": "SiBrCH3* → SiCH3* + Br*", "face": "NbSi₂(10-12)", "about": "Part of a network of reactions for the thermal atomic layer deposition of NbSi2 on itself. The slab was cut from the crystal at rev-vdW-DF2's lattice (a = 4.810, c = 6.607 Å), and is 7.6 Å thick, with its lowest 52% of atoms held and Si outermost. In rev-vdW-DF2 it had the lowest surface energy, by only 1 to 3%, of 24 endings of 6 low-index faces that aren't polar, each in its smallest cell, at chemical potentials midway between those of the film's equilibria with its two neighbouring solids. In rev-vdW-DF2's tests of this slab with Cl, CO and an adatom, a finer k-mesh than the energies' moved an energy of adsorption by up to 0.006 eV (0.5%), a wider cell (where the site was the same) by 0.01 eV (1.0%), and more held layers by 0.03 eV (2.5%), where the percentages are of those energies' mean size.", "method": "Plane-wave PAW DFT in our DFT code. rev-vdW-DF2 made the structures and vibrations, from starts that learned potentials proposed, and r²SCAN+rVV10, optB88-vdW and RPBE are single points on those structures. optB88-vdW is close kin to rev-vdW-DF2, so their agreement shows little, and RPBE has no dispersion, so it binds large fragments too weakly. A star marks what is adsorbed. Each fragment is alone in its cell on a clean face, where a film that grows is crowded and rough. Energies are electronic, with no zero-point energy unless they say so. The slab is Nb27Si60, with its lowest 45 atoms held, in a cell of 1.53 nm² by 25 Å, with a dipole correction. Its k-mesh is 2×2 shifted for structures and 3×3 shifted for energies, which are extrapolated from a Gaussian smearing of 0.2 eV. Each energy had a search for lower electronic states. rev-vdW-DF2's also tested for a magnet, and the other methods have spin only where it found one. Wavenumbers are with the slab held still, so by the reduced mass the stretch of a bond to one of its atoms is too low, by up to about half where that atom is much the lighter. Reactants and products are each at their lowest found, and apart, from runs that aren't among those timed here. Atoms count as bonded within 1.22 times the sum of their covalent radii plus 0.1 Å, and hollows of different stacking aren't told apart.", "search": "The learned potential PET-MAD began 18 scans and 40 guesses with the bonds half made, and refined the lowest, which it also tried at 24 other places. Another learned potential climbed from 32 copies of the lowest tops. DFT tried 4 of the lowest paths, and a lower one may exist. Moves between sites and conformers are taken to be faster than the step. One calculator jumped between all these structures, which is the likely cause of any warning on its trajectory's energy.", "known_errors": ["Against 15 barriers of small molecules on Ru, Rh, Ir and NiAl, derived from measurements (three are those of functionals that match molecular beams, one of them RPBE), the mean absolute error was 0.41 eV (46% of the mean size) in rev-vdW-DF2, 0.50 (55%) in r²SCAN+rVV10, 0.35 (39%) in optB88-vdW and 0.16 (18%) in RPBE. On average rev-vdW-DF2 put the 7 from the gas 0.56 eV (77%) too low, the 5 splittings on the surface 0.29 eV (31%) too low and the 3 recombinations 0.28 eV (22%) too high. In rev-vdW-DF2, 29 differences between them of over 0.2 eV (0.87 on average) were 58% off, and 86% had the right sign. So rev-vdW-DF2 missed our pass mark (0.2 eV and 25%, with differences under 50% off and 85% right in sign). RPBE met it. Trends between faces are barely tested. No measured case had a halogen, a precursor or a large ligand, or was on Mo or a silicide.", "A random 162 steps were searched again on PET-MAD alone, about three times as hard and from another seed. In rev-vdW-DF2 its top was over 0.1 eV lower (about 14% of a typical barrier) in 24, and that much higher in 11. Only 10 of the lower ones were converged saddles that lead to the products, and those were at most 0.5 eV lower.", "As a test of the program alone, VASP made r²SCAN+rVV10 single points on the same structures for 1099 steps of smaller fragments without spin. Its barriers differed from our DFT code's by a mean 0.004 eV (0.6% of their mean size), and by at most 0.03."], "outcome": "The top is a saddle that was converged on DFT's forces, with a negative curvature along its mode. DFT relaxations from its two sides gave the structures before and after it. Those could stop at 0.05 eV/Å, so either may be a shelf and no true minimum.", "top_above_the_reactants_eV": {"rev-vdW-DF2": 0.01, "r²SCAN+rVV10": -0.03, "optB88-vdW": 0.03, "RPBE": 0.21, "range": "0.24 eV, of values near zero (0.06 eV without RPBE)"}, "reaction_energy_eV": {"rev-vdW-DF2": -0.96, "r²SCAN+rVV10": -0.97, "optB88-vdW": -0.85, "RPBE": -0.83, "range": "0.14 eV, 16% of their mean size (0.12 eV without RPBE)", "signs": "agree"}, "rates": {"about": "By transition-state theory, at kT/h over the highest in free energy of the top and the two sides, with no tunnelling, diffusion or count of equivalent paths. Where two fragments meet, a constant is per site, and is to be multiplied by both coverages. The adsorbate's atoms vibrate harmonically on a rigid slab, with imaginary modes and those under 50 cm⁻¹ raised to that, which understates the entropy of what is loosely bound.", "°C": [200, 300, 400], "forward": {"rev-vdW-DF2_zero_point_change_to_the_top_eV": -0.01, "rev-vdW-DF2_prefactor_over_the_top_at_300_°C_per_s": "1.7e+12", "log10_rate_constant_per_s": {"rev-vdW-DF2": [12.2, 12.2, 12.3], "r²SCAN+rVV10": [12.6, 12.5, 12.5], "optB88-vdW": [12.0, 12.0, 12.1], "RPBE": [10.0, 10.4, 10.7], "range": [2.6, 2.1, 1.8], "range_without_RPBE": [0.6, 0.5, 0.4]}}, "backward": {"rev-vdW-DF2_zero_point_change_to_the_top_eV": 0.0, "rev-vdW-DF2_prefactor_over_the_top_at_300_°C_per_s": "2.3e+12", "log10_rate_constant_per_s": {"rev-vdW-DF2": [2.1, 3.9, 5.1], "r²SCAN+rVV10": [2.3, 4.0, 5.3], "optB88-vdW": [3.0, 4.6, 5.8], "RPBE": [1.3, 3.2, 4.6], "range": [1.7, 1.4, 1.2], "range_without_RPBE": [0.9, 0.7, 0.7]}}}, "in_rev-vdW-DF2": {"apart": {"SiBrCH3*": "Si to 1 Nb and 2 Si; Br to 1 Nb", "Br*": "Br to 1 Nb and 1 Si", "SiCH3*": "Si to 2 Nb and 2 Si"}, "along_the_path": {"before": {"eV_against_the_top_on_the_structures_mesh": 0.0, "parting_Si5–Br6_Å": 2.62, "bonded": "Si to 1 Nb and 2 Si; Br to 1 Nb and 1 Si"}, "top": {"eV_against_the_top_on_the_structures_mesh": 0.0, "parting_Si5–Br6_Å": 2.8, "bonded": "Si to 1 Nb and 2 Si; Br to 1 Nb and 1 Si"}, "after": {"eV_against_the_top_on_the_structures_mesh": -0.81, "parting_Si5–Br6_Å": 4.49, "bonded": "Si to 2 Nb and 2 Si; Br to 1 Nb and 1 Si"}}, "at_the_top": {"bonds_to_the_slab_Å": {"Si5–Si(s)": [2.31, 2.81], "Si5–Nb(s)": [2.54], "Br6–Si(s)": [2.75], "Br6–Nb(s)": [2.79]}, "own_bonds_Å": {"C1–H2": 1.1, "C1–H3": 1.1, "C1–H4": 1.1, "C1–Si5": 1.88, "Si5–Br6": 2.8}, "bader_charge_e": -0.34, "bader_charges_e": {"C1": -0.72, "H2": 0.04, "H3": 0.04, "H4": 0.04, "Si5": 0.78, "Br6": -0.51}, "work_function_eV": {"clean": 4.98, "with_it": 4.65}, "d_band_centre_of_the_bonded_atoms_when_clean_eV": 0.62, "largest_move_of_a_slab_atom_Å": 0.91, "wavenumbers_cm-1": "25 67 78 89 121 133 160 247 284 690 748 759 1214 1388 1392 2941 3020 3041", "structure_Å": "C1 0.00 0.00 2.46; H2 0.03 0.92 3.06; H3 -0.70 -0.71 2.93; H4 1.00 -0.45 2.44; Si5 -0.52 0.33 0.69; Br6 -2.81 1.66 1.61; Nb(s) -0.79 -0.77 -1.58; Si(s) 0.20 2.11 -0.60; Si(s) -3.06 -0.21 -0.39; Nb(s) -4.22 2.33 -0.70"}}, "doubts": ["Some of these results are doubtful; see the notes after them."], "notes_on_the_results": {"doubts": ["On a rigid slab the saddle has no imaginary mode, so its lowest one is left out of the rates.", "The top moves an atom of the slab by 0.91 Å, so it doesn't simply lie on the face as that was cut."]}, "run_times": ["a search for a fragment's poses with the learned potential PET-MAD (93 atoms): 405 s on 16 vCPUs (AMD EPYC).", "a search for a step's saddles with the learned potential PET-MAD (93 atoms): 1,199 s on 16 vCPUs (AMD EPYC).", "rev-vdW-DF2 search for a saddle and its ends in our DFT code, with the learned potential PET-MAD choosing the steps, 2 runs (93 atoms): 786 to 837 s each on 16 vCPUs (AMD EPYC, Intel Xeon).", "rev-vdW-DF2 relaxation of a slab in our DFT code (87 atoms): 33 s on 16 vCPUs (AMD EPYC).", "rev-vdW-DF2 single point on a slab in our DFT code, with a search for lower electronic states, 3 runs (87 to 93 atoms): 16 to 436 s each on 16 vCPUs (AMD EPYC).", "r²SCAN+rVV10 single point on a slab in our DFT code, with a search for lower electronic states, 2 runs (87 to 93 atoms): 89 to 154 s each on 16 vCPUs (AMD EPYC).", "optB88-vdW single point on a slab in our DFT code, with a search for lower electronic states, 2 runs (87 to 93 atoms): 48 to 61 s each on 16 vCPUs (AMD EPYC).", "RPBE single point on a slab in our DFT code, with a search for lower electronic states, 2 runs (87 to 93 atoms): 24 to 33 s each on 16 vCPUs (AMD EPYC).", "searches for saddles and their ends with a learned potential, and not DFT (93 atoms): 17 s on one shared H100.", "rev-vdW-DF2 force constants of an adsorbate by finite differences in our DFT code (93 atoms): 1,080 s on 16 vCPUs (Intel Xeon)."]}